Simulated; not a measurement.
{"formula": "Mg3Rh2Ga4", "space_group": "C2/m", "property": "optical response and colour of a metal", "method": {"name": "r²SCAN", "program": "dft", "known_error": "In our tests on 21 metals, its reflectance near 633 nm missed the measured one by 4 percentage points in the median, but by 19 to 28 in copper, TiN and AuAl₂, and in an earlier test by 38 in VN."}, "notes": ["The spectrum is that of independent particles, without local fields or spin–orbit coupling. The free electrons' damping isn't calculated, but taken as 0.1 eV. The transitions between bands are smeared by 0.1 eV, and their lifetimes, which would smooth peaks and dips, are left out.", "A reflectance is a flat surface's at normal incidence, and the colour is that of its mirror reflection in daylight. They and ε are means over polarisations. The film is free-standing and has that mean ε, and the sunlight is AM1.5G. The sphere is far smaller than the wavelength, and a value for a range is a mean over photon energy.", "The lowest plasmon is taken as the first energy at which ε₁ rises through zero with an ε₂ under 2, or under 5 if that zero is sharp. The strongest peak of energy loss can lie far higher. Over 8 eV ε₁ often grazes zero, so the plasmon can be many eV wide, and another zero could have counted. Its energy hasn't been tested against measurement."], "values": {"unscreened_plasma_energy_of_free_electrons_eV": 5.87, "least_unscreened_plasma_energy_over_polarisations_eV": 4.55, "polarisation_of_plasmon_and_onset": "in the direction in which the crystal conducts best", "lowest_plasmon_eV": 14.82, "interband_onset_eV": null, "reflectance_percent": {"450 nm": 47, "550 nm": 50, "633 nm": 53, "650 nm": 54}, "permittivity_at_633_nm": {"ε1": -3.2, "ε2": 13}, "interband_ε2": {"0.5 eV": 42, "0.75 eV": 19, "1 eV": 21, "1.25 eV": 19, "1.5 eV": 16, "2 eV": 13, "3 eV": 12, "5 eV": 8.1}, "plasmonic_quality_−ε1/ε2_at_633_nm": 0.24, "colour_CIELAB": {"L*": 76, "a*": 2, "b*": 4, "C*": 4}, "sunlight_absorbed_by_an_opaque_piece_percent": 39, "daylight_through_a_10_nm_film_percent": 33, "width_of_hyperbolic_range_eV": 0.0, "absorption_of_a_small_sphere_in_water_um2_per_um3": {"400 to 700 nm": 19, "700 to 1350 nm": 6.5}, "mean_interband_ε2_from_800_to_2500_nm": 21}, "structure": {"cell": {"a": 9.69, "b": 4.312, "c": 7.348, "beta": 106.2}, "sites": [["Mg", "2a", 0, 0, 0], ["Mg", "4i", 0.4583, 0, 0.6779], ["Rh", "4i", 0.2481, 0, 0.2645], ["Ga", "4i", 0.1471, 0, 0.5624], ["Ga", "4i", 0.3051, 0, 0.9414]], "relaxed_in": "r²SCAN", "starting_structure": "a calculated one from the Open Quantum Materials Database"}, "ground_state": {"method": "r²SCAN", "program": "dft", "energy_above_hull_meV_per_atom": 27, "magnetic_order": "none"}, "notes_on_the_results": {"notes": ["The free electrons' plasma energy is 5.87 eV (6.7 along b, 6.1 at 6° from c and 4.5 nearly perpendicular to the bc plane). The plasmon is given for light polarised in the direction in which the crystal conducts best. With the transitions between bands, the lowest plasmon lies at 14.82 eV, where that polarisation's ε₁ rises through zero and ε₂, with the free electrons' part, is 0.56.", "For light polarised in the direction in which the crystal conducts best, the ε₂ of the transitions between bands is already over 1 at 0.3 eV, the lowest energy that is looked at, so no onset is given. A clear window, in which it stays under 1 just above the plasmon, is looked for only where the plasmon lies under 5 eV.", "At 633 nm, by axis, ε is −7.4 + 15i along c, −6.3 + 13i along b and 4.2 + 12i perpendicular to the bc plane. Depending on the polarisation, the reflectance runs from 41 to 61%, a contrast of 20 points.", "The absorption of a small sphere of it in water has no strong, clear peak between 0.5 and 5 eV, but rises to 62 μm² per μm³ by 5 eV. The sphere's plasmon needs ε₁ near −3.5 and a small ε₂.", "From 1.69 eV to 3.64 eV, ε₁ is negative for one polarisation and positive for another. But to count as hyperbolic it has to be larger in size than ε₂ in both, and no such range is 0.05 eV wide. Within that stretch it comes nearest at 2.04 eV, where ε is −6.5 + 14i along c and 4.8 + 13i perpendicular to the bc plane."]}, "run_times": {"this_property": ["r²SCAN single point with independent-particle optics (9 atoms, 400 k-points, 200-point k-mesh for the optics, 115 bands, k·p interpolation between the k-points): 1.9 min on 4 vCPUs (AMD EPYC)."]}}